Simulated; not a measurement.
{"formula": "MnNi6Al5", "space_group": "Cmmm", "property": "magnetic ground state among collinear orders", "method": {"name": "r²SCAN", "program": "dft", "known_error": "On metals of V to Ni other than oxides and halides in our tests, it told rightly whether a magnet has a net moment or is an antiferromagnet in 82 of 96, made strong magnets' net moments 14% too large on average, and gave moments to 13 of 22 that have no magnetic order. Its competing phases and elements may have used any of our builds. Put on one zero, their energies agreed within 0.13 meV per atom in nine of ten, but about one magnetic run in fifty ended in another state."}, "notes": ["The moments are spins alone, and a site's is that within a sphere whose radius is about 0.4 of its atom's shortest bond.", "A label such as Ni1 counts that element's sites, in the structure's order.", "Plain r²SCAN's moments in the antiferromagnetic metals that we tested were about right where the measured ones are large, but 1 to 2 μB too high where those are about 2 μB or less. Plain r²SCAN also gives moments, small or large, to many metals that have no magnetic order."], "caution": "Some of these results are doubtful; see the notes after them.", "values": {"magnetic_order": "antiferromagnetic", "kind_of_order_is_decided_in_this_method": true, "net_moment_μB_per_formula_unit": 0.0, "site_moments_μB": {"Mn": [3.68, -3.68], "Ni1": [0.36, -0.36], "Ni2": [0.19, -0.19]}, "list_of_orders": [{"order": "the ground state's order (spins opposed in none of the Mn–Mn pairs at 4.06 Å, all at 5.74 Å and all at 6.42 Å)", "energy_meV_per_magnetic_atom": -42}, {"order": "spins opposed in none of the Mn–Mn pairs at 4.06 Å, none at 5.74 Å and all at 6.42 Å", "energy_meV_per_magnetic_atom": -1.3}, {"order": "parallel spins", "energy_meV_per_magnetic_atom": 0}, {"order": "spins opposed in none of the Mn–Mn pairs at 4.06 Å, all at 5.74 Å and none at 6.42 Å", "energy_meV_per_magnetic_atom": 7.8}, {"order": "spins opposed in all of the Mn–Mn pairs at 4.06 Å, none at 5.74 Å and half at 6.42 Å", "energy_meV_per_magnetic_atom": 25}]}, "structure": {"cell": {"a": 4.05, "b": 12.159, "c": 5.764}, "sites": [["Mn", "2a", 0, 0, 0], ["Ni", "4l", 0, 0.5, 0.2556], ["Ni", "8n", 0, 0.1687, 0.2514], ["Al", "2d", 0, 0, 0.5], ["Al", "4i", 0, 0.3353, 0], ["Al", "4j", 0, 0.3331, 0.5]], "relaxed_in": "r²SCAN", "starting_structure": "a calculated one from the Alexandria database"}, "ground_state": {"method": "r²SCAN", "program": "dft", "energy_above_hull_meV_per_atom": 10}, "notes_on_the_results": {"notes": ["By their coarse meshes of k-points, the list's energies can be several meV off.", "Spins are parallel out to 4.05 Å, and opposed in all of the Mn–Mn pairs at 5.76 Å and in all at 6.41 Å.", "This is the lowest state found from seven collinear starts. The list's distances and energies, per Mn, are from rougher runs with fewer k-points, on the structure relaxed from parallel spins. With the two compared states relaxed and with the full k-points, this state lies 42 meV per Mn below parallel spins. The list leaves out further states, from +45 up."]}}